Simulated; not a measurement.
{"formula": "AgIn5Se8", "space_group": "P-42m", "property": "Seebeck coefficient against doping and temperature", "of": {"carriers": "holes"}, "method": {"name": "Boltzmann equation at a constant relaxation time, on HSE06's bands with spin–orbit coupling, as our own script fitted them to its levels and r²SCAN's", "program": "The DFT code and BoltzTraP2 26.3.1", "known_error": "In our tests on 16 doped crystals with gaps under 1 eV in r²SCAN, it missed 66 measured coefficients by 20 μV/K in the median, and nine in ten by under 70. Our checks add no k-points between the lines that a note describes, so a value can occasionally be off by several times what they show, above all where many bands cross near an edge, as in a supercell."}, "notes": ["Each mass is that of one parabolic band with as many holes and the same conductivity or Seebeck coefficient.", "The values without an axis are for grains of all orientations side by side.", "While one sign of carrier conducts, the coefficient depends on how the relaxation time changes with energy, and not on its length. The second set of values has scattering in proportion to the density of states, which in doped crystals missed measurements by more, nearly always falling short, and sometimes had the wrong sign.", "The highest power factor is sought among the dopings of 10¹⁷ to 10²¹ per cm³ that give the coefficient the carriers' own sign, and leave the Fermi level within 0.5 eV of the gap.", "Doping only moves the Fermi level in the static crystal's bands, which is crude at 10²¹ per cm³. Phonon drag and polarons are left out, and whether the crystal can be so doped or so heated isn't calculated.", "The remaining notes are on the crystal's structure and ground state.", "A real form can lie above another if it is made at high pressure or temperature. DFT can also misrank two forms, as r²SCAN puts rutile above anatase, and hcp Co above bcc.", "r²SCAN+rVV10 puts Cu's and Ag's filled d levels too high, so such a compound's gap is typically 0.6 to 1.1 eV too narrow, and can close."], "caution": "Some of these results are doubtful; see the notes after them.", "values": {"net_doping_per_cm3": [1e+18, 1e+19, 1e+20, 1e+21], "seebeck_coefficient_microvolt_per_K": {"300 K": [695, 497, 299, 102], "600 K": [740, 542, 342, 138], "900 K": [732, 561, 362, 157]}, "seebeck_coefficient_with_scattering_by_density_of_states_microvolt_per_K": {"300 K": [672, 474, 283, 110], "600 K": [744, 546, 348, 150], "900 K": [-208, 547, 372, 169]}, "seebeck_coefficient_by_axis_microvolt_per_K": {"a": {"300 K": [695, 497, 299, 102], "600 K": [740, 542, 343, 138], "900 K": [740, 561, 362, 157]}, "c": {"300 K": [701, 503, 308, 100], "600 K": [731, 532, 333, 119], "900 K": [488, 569, 374, 181]}}, "conductivity_over_relaxation_time_1e18_per_ohm_m_s": {"300 K": [0.022, 0.22, 2.2, 22], "600 K": [0.021, 0.21, 2.1, 20], "900 K": [0.019, 0.19, 1.9, 18]}, "conductivity_over_relaxation_time_by_axis_1e18_per_ohm_m_s": {"a": {"300 K": [0.032, 0.32, 3.2, 32], "600 K": [0.03, 0.3, 3.0, 29], "900 K": [0.028, 0.28, 2.8, 26]}, "c": {"300 K": [0.0017, 0.017, 0.17, 1.9], "600 K": [0.0016, 0.016, 0.16, 1.5], "900 K": [0.0017, 0.014, 0.14, 1.3]}}, "undoped_seebeck_coefficient_microvolt_per_K": {"600 K": -723, "900 K": -476}, "undoped_seebeck_coefficient_with_scattering_by_density_of_states_microvolt_per_K": {"600 K": -926, "900 K": -599}, "undoped_seebeck_coefficient_by_axis_microvolt_per_K": {"a": {"600 K": -632, "900 K": -411}, "c": {"600 K": -961, "900 K": -646}}, "undoped_conductivity_over_relaxation_time_1e18_per_ohm_m_s": {"600 K": 0.0001, "900 K": 0.0077}, "undoped_conductivity_over_relaxation_time_by_axis_1e18_per_ohm_m_s": {"a": {"600 K": 0.00011, "900 K": 0.0084}, "c": {"600 K": 8.6e-05, "900 K": 0.0064}}, "undoped_carriers_of_each_sign_per_cm3": {"600 K": 550000000000000.0, "900 K": 4.5e+16}, "fermi_level_below_the_valence_band_top_eV": {"300 K": [-0.14, -0.08, -0.02, 0.07], "600 K": [-0.33, -0.21, -0.09, 0.06], "900 K": [-0.54, -0.36, -0.18, 0.03]}, "conductivity_mass_in_electron_masses": {"300 K": [1.3, 1.3, 1.3, 1.3], "600 K": [1.4, 1.4, 1.4, 1.4], "900 K": [1.5, 1.5, 1.5, 1.6]}, "seebeck_mass_in_electron_masses": {"300 K": [4.8, 4.8, 4.7, 3.7], "600 K": [3.4, 3.4, 3.3, 2.7], "900 K": [2.6, 2.6, 2.6, 2.2]}, "highest_power_factor_over_relaxation_time_1e10_W_per_m_K2_s": {"300 K": 29, "600 K": 41, "900 K": 46}, "doping_at_that_power_factor_per_cm3": {"300 K": 4e+20, "600 K": 6e+20, "900 K": 7e+20}, "seebeck_coefficient_at_that_power_factor_microvolt_per_K": {"300 K": 171, "600 K": 187, "900 K": 192}, "gap_of_these_bands_eV": 1.18}, "structure": {"cell": {"a": 5.799, "c": 11.761}, "sites": [["Ag", "1a", 0, 0, 0], ["In", "1b", 0.5, 0.5, 0.5], ["In", "4m", 0, 0.5, 0.2453], ["Se", "4n", 0.225, 0.225, 0.3883], ["Se", "4n", 0.2754, 0.2754, 0.8836]], "relaxed_in": "r²SCAN+rVV10", "starting_structure": "a measured one from the Crystallography Open Database"}, "ground_state": {"method": "r²SCAN+rVV10", "program": "dft", "energy_above_hull_meV_per_atom": 6, "magnetic_order": "none"}, "notes_on_the_results": {"notes": ["The bands are r²SCAN's, corrected by a fit to HSE06's own levels at 34 k-points. Near the edges the fit misses a point that is left out of it by about 2 meV, on average.", "The bands have a gap of 1.18 eV, against a gap of 0.67 eV in r²SCAN with spin–orbit coupling.", "Within 0.3 eV of their top, the valence bands have maxima at A (one valley), at Γ (one valley, 0.01 eV lower), at A (one valley, 0.03 eV lower) and at Γ (one valley, 0.10 eV lower). Valleys with a barrier of under 15 meV between them count as one. Where two bands cross, the interpolation can make the crossing look like a valley.", "The sums count the calculated bands' states within 1.2 eV of the band edges, with BoltzTraP2's limit on the Fermi function's argument (fd._FD_XMAX) set to 60. For the second set, our script finds the mean squared velocity at each energy in bins of 0.005 meV, on up to eight randomly shifted k-meshes.", "BoltzTraP2 interpolated the bands from 609 k-points that symmetry leaves distinct, and misses further points near the edges by about 1 meV. The crystal's lattice planes lie up to 11.8 Å apart, so each k-point near a band edge was put on a line of 16 across the zone, at right angles to those planes. As a check, the sums were repeated with lines of half as many, and with a Fourier series that is smoother from one line to the next, each time with other random shifts. That changes the given tables of Seebeck coefficients and conductivities by 2% or less, with a coefficient's size taken as at least 86 μV/K and at most 500.", "The undoped crystal's own electrons and holes change the coefficient by 10 μV/K or more up to 10¹⁸ per cm³ at 900 K, and the second set's often at heavier doping and lower temperature too. Those values hang on the gap, and on giving electrons and holes the same relaxation time.", "The undoped values hang on the gap, and the coefficient above all on the assumption that electrons and holes have the same relaxation time. At 600 and 900 K they hold only for a perfect crystal, since a real one's defects can outnumber so few carriers. At 300 K so few carriers cross the gap that they aren't given.", "The remaining notes are on the crystal's structure and ground state.", "The crystal lies 6 meV per atom above another structure of this formula, one built by analogy with a form of AgIn₅S₈, in space group F-43m."]}, "run_times": {"this_property": ["r²SCAN single point, 2 runs (14 atoms): 17 s (32 k-points) and 29 s (100 k-points) on 4 vCPUs (AMD EPYC).", "r²SCAN single point with band energies (14 atoms, 64 k-points, bands at 59 k-points): 21 s on 16 vCPUs (AMD EPYC).", "r²SCAN single point with band energies (14 atoms, 64 k-points, bands at 14 k-points): 31 s on 4 vCPUs (AMD EPYC).", "r²SCAN+SOC single point with band energies, 13 runs (14 atoms, 75 k-points): from 23 s (bands at 4 k-points) to 6.3 min (bands at 66 k-points) on 16 vCPUs, summing to 28 min.", "Gaussian-process model of a hybrid's correction to the bands, 3 runs: 2 to 3 s each on 4 vCPUs (AMD EPYC), summing to 8 s.", "HSE06+SOC single point with band energies, 3 runs (14 atoms, 8 k-points, light settings): from 2.2 min (bands at 9 k-points) to 2.5 min (bands at 12 k-points) on 32 vCPUs (AMD EPYC), summing to 7.1 min.", "r²SCAN+SOC single point with band energies (14 atoms, 75 k-points, bands at 13 k-points): 28 s on 16 vCPUs (AMD EPYC).", "BoltzTraP2, band interpolation and Boltzmann transport, 3 runs (14 atoms, 16 bands): from 18 s (340 irreducible k-points) to 21 s (609 irreducible k-points) on 4 vCPUs (AMD EPYC), summing to 59 s.", "BoltzTraP2, band interpolation and search for valleys (14 atoms, 16 bands, 216 irreducible k-points): 5 s on 4 vCPUs (AMD EPYC).", "Together these used 11 vCPU-hours."]}}